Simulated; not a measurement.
{"step": "the O vacancy + H₂ → 2 H on its cations", "site": "a vacancy of O", "place": "0.8 Å into the amorphous HfO₂ from interface 1, the Ga face, (0001), of GaN under HfO₂", "stack": "HfO₂ on GaN(0001)", "series": ["the reactions of one O vacancy (at O163, a vacancy of O) in a stack of HfO₂ on GaN(0001), by the reagent"], "model": "The clean cell has 263 atoms and is 11.5 × 11.5 Å in the plane. It repeats 13 Å of GaN and 10 Å of amorphous HfO₂, with no vacuum. The cell is a periodic stack of 13 Å of GaN(0001), at its own r²SCAN lattice in the plane, and 10 Å of amorphous HfO₂, of about 9.7 g/cm³. The channel's two faces have 14 Ga–O, 12 N–Hf, 3 N–H and 1 Ga–H bonds. The film has just enough oxygen to close every shell. The learned potentials NEP89 and PET-MAD melted the film and cooled it over about 110 ps, with restraints that kept the faces' chosen bonds, the layers and a small dipole, and kept it from crystallising. It was chosen from several such quenches for a clean gap and a weak field in the channel, in r²SCAN. r²SCAN made and undid 12 defects in it, to let it settle, and relaxed its atoms and its period. A real interface has many local structures, and this is only one model.", "method": "Plane-wave PAW DFT in our DFT code, with waves that fade out about a cutoff of 510 eV and end at 561, the one k-point (¼, ¼, ¼) and 0.01 eV of Gaussian smearing. A model of springs sketched routes for this step, with its possible partners and the sides from which they meet. PET-MAD and another learned potential followed those, and proposed 5 routes. The meta-GGA r²SCAN took a single point at each one's top, and relaxed the ends of the lowest 3, with all atoms free in a fixed lattice. It ran a climbing-image nudged elastic band of five inner images on 3 of them, and the one with about the lowest top is given, with a preference for the named bonds and for low ends. The screened hybrid HSE06 then relaxed that route's ends and band again. The values in the double range-separated hybrid HISS are single points on HSE06's structures. The values in r²SCAN+rVV10 and the GGA RPBE are single points on r²SCAN's structures. The periodic images of each stage's fitted dipole are removed by this study's own model of layered dielectrics. Every functional's start, top and end were solved with a search for lower electronic states. This is one step at one site of one model, and another mechanism can be lower. The energies have no vibrations, tunnelling or temperature.", "known_errors": "Against 10 measured activation energies of H₂'s reaction with dangling bonds and of the H's loss, with zero-point terms, HSE06 was 0.35 eV off on average (16% of their size). That missed our marks, but beat predicting no change between like cases. The others' mean misses were: HISS 0.36 eV (17%), r²SCAN 0.39 eV (18%). At the Si and Ge of a channel, its barriers counted from H₂ in the gas were on average 0.33 eV too low (21%), and its energies to free an H atom 0.48 eV too high (18%). Some of the measured barriers count from H₂ dissolved in the oxide, which could move that first error by 0.1 eV (6%) either way. Those are all in Si, SiGe, SiC or SiO₂, and no other material's, passivant's or step's energy was checked. In 162 cases drawn at random, a wider search from another seed found a top over 0.1 eV lower in r²SCAN for 11, by up to 1.05 eV (65% of its barrier). In 124 cases, VASP's r²SCAN barrier on the same structures differed by 0.01 eV on average (0.9%). A site alone was relaxed once from the clean stack's structure, with no search for lower forms. ", "notes": ["In r²SCAN the path passes a well of at least 0.21 eV, so it is more than one step, and only one of its tops was climbed."], "conventions": "The reaction energy is the end's less the start's. Each is this route's own local minimum, with the reactants or the products side by side, and their lowest form can lie well under it. Atoms keep their numbers in the clean stack, but for added ones and the site's own H, which follow those, and z runs across the layers. Each near atom is given in one periodic image, so a bond may cross the cell's edge. An IAO charge is an atom's charge in our DFT code's intrinsic atomic orbitals.", "bonds_in_HSE06": {"broken": ["Ga148–Hf224", "H264–H265"], "formed": ["Ga148–H265", "Hf224–H264"]}, "barrier_eV": {"HSE06": 0.38, "HISS": 0.42}, "reverse_barrier_eV": {"HSE06": 1.27, "HISS": 1.41}, "reaction_energy_eV": {"HSE06": -0.88, "HISS": -0.99}, "agreement_of_the_functionals": {"spread_of_the_barrier": "0.09 eV, or 24% of HSE06's barrier", "all_give_the_reaction_energy_one_sign": true}, "paths": {"HSE06": {"distance_along_it_angstrom": [0.0, 1.08, 2.22, 3.46, 4.32, 5.93, 7.56], "uncorrected_energy_eV": [0.0, 0.04, 0.38, -0.22, -0.17, -0.18, -0.89], "lengths_angstrom": {"Ga148–Hf224": [3.11, 3.11, 3.32, 3.48, 3.52, 3.73, 3.51], "Ga148–H265": [2.89, 2.22, 1.89, 1.72, 1.67, 1.64, 1.73], "Hf223–H264": [2.18, 2.31, 1.96, 1.97, 2.09, 2.06, 2.08], "Hf224–H264": [2.97, 3.5, 2.99, 2.69, 2.05, 1.89, 1.95], "H264–H265": [0.77, 0.77, 1.1, 2.07, 1.87, 1.8, 2.08]}}}, "rates": {"about": "Estimates as (kT/h) exp(−barrier/kT), with any zero-point term above, and with no entropy or tunnelling. They are for atoms that already lie as at that end, so the supply of a reactant isn't in them. A barrier under 0.15 eV has none, nor has a path with no top between its ends, or an end that is held or that lies over a dip. The isotope ratio is from the harmonic partition functions of the modes above. An error of 0.1 eV is a factor of 18 at 125 °C, and of 6 at 400 °C.", "forward at 125 °C": {"log10_per_second": {"HSE06": 9.5, "HISS": 9.0}, "spread_in_decades": 1.1, "rate_over_that_with_D_for_every_moving_H": 3.4}, "forward at 400 °C": {"log10_per_second": {"HSE06": 11.1, "HISS": 10.8}, "spread_in_decades": 0.7, "rate_over_that_with_D_for_every_moving_H": 2.4}, "reverse at 125 °C": {"log10_per_second": {"HSE06": -2.3, "HISS": -4.1}, "spread_in_decades": 4.1, "rate_over_that_with_D_for_every_moving_H": 1.9}, "reverse at 400 °C": {"log10_per_second": {"HSE06": 4.2, "HISS": 3.1}, "spread_in_decades": 2.4, "rate_over_that_with_D_for_every_moving_H": 1.6}}, "electrons_in_HSE06": {"gap of GaN, eV": 3.21, "start": {"iao_charges": {"H264": 0.01, "H265": 0.05, "Ga148": 0.29, "Hf224": 1.46, "Hf223": 1.41}, "localised orbitals over the valence edge of GaN": [{"eV": 1.06, "spin": "both", "filling": 1.0, "largest_shares": {"Ga148": 0.25, "Hf224": 0.11, "H264": 0.1, "N130": 0.08}}, {"eV": 4.44, "spin": "both", "filling": 0.0, "largest_shares": {"Hf223": 0.17, "Hf224": 0.11, "H264": 0.05, "O219": 0.05}}]}, "top": {"iao_charges": {"H264": -0.17, "H265": -0.04, "Ga148": 0.52, "Hf224": 1.5, "Hf223": 1.32}, "localised orbitals over the valence edge of GaN": [{"eV": 0.93, "spin": "both", "filling": 1.0, "largest_shares": {"H264": 0.25, "H265": 0.17, "Ga148": 0.1, "Hf223": 0.07}}, {"eV": 4.33, "spin": "both", "filling": 0.0, "largest_shares": {"Hf223": 0.13, "Hf224": 0.12, "H265": 0.09, "O219": 0.04}}]}, "end": {"iao_charges": {"H264": -0.25, "H265": -0.21, "Ga148": 0.7, "Hf224": 1.46, "Hf223": 1.44}, "localised orbitals over the valence edge of GaN": [{"eV": 4.56, "spin": "both", "filling": 0.0, "largest_shares": {"Hf223": 0.15, "Hf224": 0.09, "H264": 0.07, "H265": 0.06}}]}}, "ends_in_HSE06": {"start": [{"atom": "H264", "bonds_angstrom": {"H265": 0.773, "Hf223": 2.18}, "bond_angles_degrees": [84.3]}, {"atom": "H265", "bonds_angstrom": {"H264": 0.773}}, {"atom": "Ga148", "bonds_angstrom": {"N130": 1.983, "N121": 2.001, "N133": 2.041, "Hf224": 3.106}, "bond_angles_degrees": [77.7, 103.1, 106.3, 109.0, 122.7, 130.3]}, {"atom": "Hf224", "bonds_angstrom": {"O160": 2.005, "O247": 2.012, "O229": 2.021, "O159": 2.072, "O219": 2.271, "Ga148": 3.106}}, {"atom": "Hf223", "bonds_angstrom": {"O176": 1.968, "O151": 2.074, "O152": 2.091, "O235": 2.141, "O219": 2.142, "H264": 2.18}}], "end": [{"atom": "H264", "bonds_angstrom": {"Hf224": 1.954, "Hf223": 2.085}, "bond_angles_degrees": [116.2]}, {"atom": "H265", "bonds_angstrom": {"Ga148": 1.732, "Hf223": 2.051}, "bond_angles_degrees": [114.9]}, {"atom": "Ga148", "bonds_angstrom": {"H265": 1.732, "N121": 1.938, "N133": 1.948, "N130": 1.987}, "bond_angles_degrees": [87.6, 96.6, 108.5, 108.6, 114.9, 139.5]}, {"atom": "Hf224", "bonds_angstrom": {"H264": 1.954, "O229": 1.978, "O247": 2.01, "O160": 2.019, "O159": 2.074, "O219": 2.31}}, {"atom": "Hf223", "bonds_angstrom": {"O176": 2.003, "H265": 2.051, "O151": 2.064, "H264": 2.085, "O235": 2.107, "O219": 2.151, "O152": 2.183}}]}, "near_atoms_in_HSE06_angstrom": {"start": {"H265": [1.1, 0.81, 0.51], "H264": [0.47, 0.5, 0.18], "Ga148": [-0.25, -0.44, -1.72], "Hf223": [1.34, -1.39, 0.83], "Hf224": [-2.07, -0.91, 0.74], "O219": [-0.36, -1.5, 2.12], "O247": [-1.69, 0.73, 1.83], "N133": [0.24, 1.42, -2.39], "N121": [1.18, -1.6, -2.52], "O235": [2.2, 0.04, 2.17], "O241": [0.64, 2.68, 1.6], "O164": [-1.56, 2.9, -0.05], "O152": [3.17, -0.94, -0.09], "N130": [-1.98, -0.9, -2.57], "O153": [2.74, 1.94, -0.15], "O151": [0.97, -3.25, 0.0], "O160": [-3.33, 0.34, -0.19], "Ga138": [2.08, 1.9, -1.96], "O159": [-2.54, -2.77, -0.05], "Ga137": [2.99, -1.1, -2.0], "Hf185": [1.36, 1.63, 3.23], "Ga136": [0.73, -3.38, -1.87], "Hf181": [-1.45, -0.18, 3.72], "O176": [2.47, -2.52, 1.98], "Ga144": [-2.41, -2.71, -1.98], "O229": [-3.1, -1.6, 2.34], "Hf222": [4.02, 1.01, 1.25], "Hf204": [2.22, 3.73, 0.78], "Ga118": [0.24, 1.44, -4.41], "Ga106": [1.15, -1.6, -4.49], "N103": [-0.18, -0.32, -5.11]}, "top, those over 0.1 Å from the start": {"H265": [0.0, 0.0, 0.0], "H264": [0.54, 0.45, 0.84], "Ga148": [-0.19, -0.37, -1.85], "O247": [-1.89, 0.75, 1.88], "O235": [2.31, 0.0, 2.23]}, "end, those over 0.1 Å from the start": {"H265": [0.8, 0.15, -0.43], "H264": [-0.58, -1.4, -0.23], "Ga148": [-0.05, -0.28, -1.88], "Hf223": [1.23, -1.43, 0.81], "Hf224": [-2.17, -0.98, 0.83], "O219": [-0.4, -1.57, 2.2], "O247": [-1.61, 0.67, 1.83], "N133": [0.27, 1.54, -2.5], "O235": [2.06, 0.05, 2.06], "N130": [-1.87, -0.83, -2.45], "O159": [-2.62, -2.83, 0.0], "O229": [-3.13, -1.66, 2.42], "Hf222": [3.9, 0.95, 1.19]}}, "run_times": ["r²SCAN relaxation in our DFT code (263 atoms): 176 s on 16 vCPUs (AMD EPYC).", "r²SCAN single point with a search for lower states in our DFT code, 5 runs (262 to 264 atoms): 180 to 422 s each on 32 vCPUs (AMD EPYC, Intel Xeon).", "sketches of the reaction's routes from a model of springs: 5 s on 2 vCPUs (AMD EPYC).", "searches for saddles and their ends with a learned potential, and not DFT (264 atoms): 56 s on one shared H100.", "r²SCAN single point in our DFT code, 5 runs (264 atoms): 86 to 249 s each on 16 vCPUs (AMD EPYC, Intel Xeon, Intel Xeon Platinum 8488C).", "r²SCAN relaxation of a reaction's end in our DFT code, 7 runs (262 to 264 atoms): 163 to 403 s each on 16 vCPUs (AMD EPYC, Intel Xeon).", "search of the reaction's routes with the learned potential PET-MAD (264 atoms): 1,474 s on 16 vCPUs (AMD EPYC).", "r²SCAN elastic band in our DFT code, 3 runs (264 atoms): 680 to 1,668 s each on 32 vCPUs (AMD EPYC, AMD EPYC 9755).", "HSE06 relaxation in our DFT code (263 atoms): 33 s on one H200.", "HSE06 single point with a search for lower states in our DFT code (263 atoms): 1,140 s on 32 vCPUs (AMD EPYC).", "HSE06 relaxation of a reaction's end in our DFT code, 2 runs (264 atoms): 341 to 450 s each on 32 vCPUs (AMD EPYC).", "HSE06 elastic band in our DFT code (264 atoms): 202 s on one H100.", "HSE06 single point with a search for lower states in our DFT code, 4 runs (262 to 264 atoms): 59 to 62 s each on one H100.", "HSE06 relaxation of a reaction's end in our DFT code (262 atoms): 23 s on one H100.", "HISS single point with a search for lower states in our DFT code, 4 runs (262 to 264 atoms): 78 to 82 s each on one H100.", "HISS single point with a search for lower states in our DFT code (263 atoms): 1,463 s on 32 vCPUs (AMD EPYC).", "RPBE single point with a search for lower states in our DFT code, 4 runs (262 to 264 atoms): 89 to 163 s each on 32 vCPUs (AMD EPYC, Intel Xeon).", "RPBE single point with a search for lower states in our DFT code (263 atoms): 13 s on one H100.", "r²SCAN+rVV10 single point with a search for lower states in our DFT code, 4 runs (262 to 264 atoms): 126 to 232 s each on 32 vCPUs (AMD EPYC, Intel Xeon).", "r²SCAN+rVV10 single point with a search for lower states in our DFT code (263 atoms): 14 s on one H100.", "r²SCAN displacements of hydrogen in our DFT code, 3 runs (264 atoms): 455 to 638 s each on 16 vCPUs (AMD EPYC)."]}